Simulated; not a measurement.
{"formula": "Mg2CoIr5B2", "space_group": "P4/mbm", "property": "surface energy and work function", "of": {"face": "(1 0 0)", "terminations": ["B, with Ir at 0.52 Å beneath it as cut", "Mg, with Ir at 0.36 Å beneath it as cut"]}, "method": {"name": "r²SCAN on a slab", "program": "dft", "known_error": "In our r²SCAN tests on four faces of Fe and Ni, work functions were 0.25 to 1.0 eV too low, and Fe's mean surface energy matched measurement; other magnets' are untested."}, "notes": ["The slab was started in the crystal's magnetic order, and no other was tried at the face.", "The surface stress is rough: in our test on one face of a metal, it went from 0.8 to 1.9 N/m with the mesh and the thickness.", "The moments are sizes, for each element's outermost atoms, however deep those lie. Each is within a sphere whose radius is about 0.4 of its atom's shortest bond, so a change in that bond at the face changes the value by that alone.", "The cut breaks 22.0 Mg–Ir (2.75 to 2.93 Å), 14.7 Ir–Ir (2.76 to 3.00 Å), 11.0 Mg–B (2.61 to 2.88 Å), 7.3 Co–Ir (2.57 Å) and 7.3 Ir–B (2.15 Å) bonds per nm², for the two new faces together.", "The slab's two sides differ, so its energy and stress are their means, and any pair of numbers is in the order of the terminations.", "The slab is bare and stoichiometric. A learned potential (PET-OMat) chose its cut and starting positions, from which r²SCAN relaxed it, with its middle held. A reconstruction may have been missed, and no other thickness was tried.", "The values leave out spin–orbit coupling.", "The remaining notes are on the crystal's structure and ground state.", "r²SCAN can give a metal moments that are too large, or that the real one lacks, and can choose the wrong order."], "values": {"mean_surface_energy_J_per_m2": 2.37, "work_function_eV": [5.28, 4.6], "mean_tensile_surface_stress_averaged_over_directions_N_per_m": 1.4, "outer_atoms_move_out_from_slab_middle_A": [{"B": -0.47}, {"Mg": -0.2}], "moment_within_spheres_of_topmost_atoms_μB": [{"Co": 2.18}, {"Co": 2.27}], "their_moment_within_spheres_in_the_crystal_μB": [{"Co": 2.3}, {"Co": 2.3}]}, "structure": {"cell": {"a": 9.376, "c": 2.908}, "sites": [["Mg", "4g", 0.1764, 0.6764, 0], ["Co", "2a", 0, 0, 0], ["Ir", "2c", 0, 0.5, 0.5], ["Ir", "8j", 0.0713, 0.2144, 0.5], ["B", "4g", 0.3735, 0.8735, 0]], "relaxed_in": "r²SCAN", "starting_structure": "a calculated one from the Materials Project", "slab": {"atoms": 80, "thickness_A": 18.8, "surface_cell": {"a": 5.82, "b": 9.38, "gamma": 90.0}}}, "ground_state": {"method": "r²SCAN", "program": "dft", "energy_above_hull_meV_per_atom": 0, "magnetic_order": "antiferromagnetic"}, "run_times": {"this_property": ["The learned potential PET-OMat, first guess at the structure, which DFT may not use (40 atoms): 9 s on 4 vCPUs (Intel Xeon).", "The learned potential PET-OMat, screening and relaxations of candidate slabs, 3 runs (at most 96 atoms): from 37 s (1 face) to 72 s (3 faces) on 16 vCPUs (Intel Xeon), summing to 2.5 min.", "r²SCAN relaxation in a fixed cell, 5 runs (80 atoms, spin-polarised, cell with vacuum, 6 steps): from 92 s (16 k-points) to 46 min (28 k-points) on 16 vCPUs, summing to 69 min.", "r²SCAN single point, 8 runs (spin-polarised): from 98 s (80 atoms, 36 k-points, cell with vacuum) to 9.9 min (80 atoms, 50 k-points, cell with vacuum) on 16 vCPUs, summing to 36 min.", "Together these used 29 vCPU-hours.", "These runs were for 5 cuts of its faces together."]}}